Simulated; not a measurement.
{"formula": "Hf2ZnGa", "space_group": "P4/mmm", "property": "orbital make-up of the electronic states", "method": {"name": "r²SCAN, with Löwdin's projections of the states", "program": "our DFT code", "known_error": "In our tests on 61 crystals, our DFT code and VASP agreed within 0.05 eV on a centre and 1 point on a share nine times in ten, but another choice of orbitals often changes a share by 10 to 60% of itself, and typically moves a centre by 0.1 eV, or by 0.3 for an early metal's d and 0.7 for a metal's p."}, "notes": ["Our DFT code projects the states on free atoms' orbitals, made orthogonal by Löwdin's method, and our own script averages over energy, so counts and shares are approximate.", "A shell's centre is the mean energy of the middle 80% of its filled states, over all its element's atoms, and its marks are the means around their 10% and 90% points. Its count includes its share of the bonds, so a formally empty shell has one too.", "In our tests against measurement (in arXiv:1505.05245 and arXiv:2007.11150), r²SCAN put the d states of Zn and Cd 1.6 to 3.2 eV too high.", "Energies are from the Fermi level, and states are counted down to −17 eV. A shell may have gaps between its marks, so its centre is a mean and needn't be a level. Weight in a distant band can pull a mark far out, and the centre too.", "Densities of states are of both spins, and are converged to about 5%, except beside narrow peaks and in dips. Those at the Fermi level are averaged over about 0.1 eV, so beside a steep edge they take in its tail.", "The rest of the states lies in shells that aren't named, such as most elements' outer s, or in no orbital, as between the atoms. Most metals' empty p shells aren't projected on, so their neighbours' counts and shares take in part of that weight.", "These states are calculated without spin–orbit coupling, which would split Hf 5d."], "values": {"filled_shells": {"Hf 5d": {"electrons_per_atom": 3.3, "centre_eV": -2.07, "lower_mark_eV": -5.9, "upper_mark_eV": -0.3}, "Zn 3d": {"electrons_per_atom": 9.9, "centre_eV": -7.46, "lower_mark_eV": -7.6, "upper_mark_eV": -7.2}, "Ga 4s": {"electrons_per_atom": 1.1, "centre_eV": -7.11, "lower_mark_eV": -8.8, "upper_mark_eV": -4.1}, "Ga 4p": {"electrons_per_atom": 2.6, "centre_eV": -2.96, "lower_mark_eV": -6.3, "upper_mark_eV": -0.9}}, "states_at_the_fermi_level_per_eV_per_atom": 0.63, "mean_states_per_eV_per_atom_in_ranges_from_the_fermi_level": {"−1.5 to 0 eV": 0.65, "−0.3 to 0 eV": 0.59, "0 to 0.3 eV": 0.58, "0 to 1.5 eV": 0.49}, "shares_at_the_fermi_level_percent": {"Hf 5d": 81, "Ga 4p": 10, "Zn 3d": 1, "Ga 4s": 1, "the rest": 9}, "states_at_the_fermi_level_per_eV_per_atom_of_its_element": {"Hf 5d": 1.02, "Zn 3d": 0.013, "Ga 4s": 0.013, "Ga 4p": 0.24}}, "structure": {"cell": {"a": 4.287, "c": 3.885}, "sites": [["Hf", "2e", 0, 0.5, 0.5], ["Zn", "1a", 0, 0, 0], ["Ga", "1c", 0.5, 0.5, 0]], "relaxed_in": "r²SCAN", "starting_structure": "a calculated one from the Alexandria database"}, "ground_state": {"method": "r²SCAN", "program": "our DFT code", "energy_above_hull_meV_per_atom": 101, "magnetic_order": "none"}, "notes_on_the_results": {"notes": ["Within 1.5 eV of the Fermi level the density of states, per eV and atom and averaged over about 0.1 eV, is highest (0.91) at −1.00 eV. It stays above half of that from −2.98 to +0.88 eV, which reaches beyond those 1.5 eV. Within 1.5 eV of the Fermi level it is lowest (0.39) at +1.10 eV."]}, "run_times": {"this_property": ["Our DFT code, r²SCAN single point with density of states (4 atoms, 576 k-points, 3,825-point k-mesh for the density of states): 47 s on 4 vCPUs (Intel Xeon)."]}}